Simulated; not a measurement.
{"formula": "Pt3AuO6", "space_group": "Cmmm", "property": "plasma frequency and Fermi velocity", "method": {"name": "r²SCAN", "program": "The DFT code and BoltzTraP2 26.3.1", "known_error": "In our tests on 28 metals, its plasma frequencies missed the measured ones by 13% in the median and were mostly too high, most of all in the magnets Fe and FeSn, at 1.7 and 2.6 times the measured."}, "notes": ["BoltzTraP2 interpolated the bands from 300 irreducible k-points. The sums over the Fermi surface are at 300 K, without spin–orbit coupling. The plasma frequency is Drude's, unscreened. All electrons are taken to have one mean free path λ, which isn't calculated. Correlations that make electrons heavier are left out.", "These are the figures of the magnetic order that is given, and can change much with that order.", "The remaining notes are on the crystal's structure and ground state.", "Without a U, r²SCAN can turn an insulating oxide or halide with moments into a metal.", "r²SCAN can give a metal moments that are too large, or that the real one lacks, and can choose the wrong order."], "structure": {"cell": {"a": 7.306, "b": 10.348, "c": 3.124}, "sites": [["Pt", "2a", 0, 0, 0], ["Pt", "4f", 0.25, 0.25, 0.5], ["Au", "2b", 0.5, 0, 0], ["O", "4j", 0, 0.3384, 0.5], ["O", "8p", 0.1988, 0.1314, 0]], "relaxed_in": "r²SCAN", "starting_structure": "a calculated one from the Alexandria database"}, "values": {"plasma_frequency_eV": 2.14, "rms_fermi_velocity_1e5_m_per_s": 3.66, "resistivity_times_mean_free_path_1e-16_ohm_m2": 42.0, "lowest_plasma_frequency_eV": 1.43, "highest_plasma_frequency_eV": 2.99, "resistivity_times_mean_free_path_along_best_axis_1e-16_ohm_m2": 22.7, "resistivity_times_mean_free_path_along_worst_axis_1e-16_ohm_m2": 82.2, "spin_polarisation_of_current_percent": -42}, "ground_state": {"method": "r²SCAN", "program": "dft", "energy_above_hull_meV_per_atom": 102, "magnetic_order": "ferromagnetic"}, "notes_on_the_results": {"notes": ["The plasma frequency is 2.99 eV along c, 1.66 along a and 1.43 along b, with a root mean square of 2.14.", "The resistivity times λ is 22.7 × 10⁻¹⁶ Ω m² along c, 65.3 along a and 82.2 along b, with a harmonic mean of 42.0.", "The mean plasma frequency is 1.15 eV for the majority spin and 1.80 eV for the minority spin, which add in squares. In these sums the two spins have 0.07 and 0.09 states per eV and atom, with root-mean-square velocities of 3.02 and 4.07 × 10⁵ m/s. With one relaxation time, the current's spin polarisation is 42%, in favour of the minority spin."]}, "run_times": {"this_property": ["r²SCAN single point with band energies, 3 runs (10 atoms, 768 k-points, spin-polarised): from 12 s (bands at 120 k-points) to 21 s (bands at 320 k-points) on 16 vCPUs (AMD EPYC), summing to 50 s.", "BoltzTraP2, band interpolation and Boltzmann transport, 2 runs (10 atoms, 4 bands): 5 s (120 irreducible k-points) and 7 s (300 irreducible k-points) on 4 vCPUs (Intel Xeon).", "Together these used 14 vCPU-minutes."]}}